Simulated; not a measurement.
{"formula": "K3Bi3SnTe8", "space_group": "R-3m", "property": "electric field gradients and quadrupole couplings", "method": {"name": "r²SCAN+rVV10", "program": "dft", "known_error": "In our tests on 74 crystals, 83 quadrupole couplings of various elements lay typically 10% from the measured ones, and within 25% four times in five, though small ones can be far off."}, "notes": ["The gradients are for atoms at rest. Vzz is the tensor's principal value of largest size. A coupling is the size of eQVzz/h, for the isotope's tabulated quadrupole moment Q (Stone, IAEA, INDC(NDS)-0833, 2021, and for Bi arXiv:2503.19488). A site's number counts its element's sites in the structure's order. The gradients are calculated with harder PAW data than usual, which can change the gradients at elements other than Bi by about a tenth.", "Spin–orbit coupling is left out, which can move the gradients at and beside Bi, Sn and Te. In our tests it moved some heavy elements' by next to nothing, and Bi's in Bi₂Se₃ by over half.", "The remaining notes are on the crystal's structure and ground state.", "Without spin–orbit coupling, the gap in r²SCAN+rVV10 of a compound of Pb, Bi or Po can be far wider than the real one, as it is in PbTe and Bi₂Te₃."], "caution": "Some of these results are doubtful; see the notes after them.", "values": {"sites": {"K": {"Vzz_1e21_V_per_m2": -1.2, "asymmetry": 0.05, "isotope": "39K", "quadrupole_coupling_size_MHz": 1.75, "highest_NQR_line_MHz": 0.875}, "Bi": {"Vzz_1e21_V_per_m2": 3.4, "asymmetry": 0.97, "Vzz_axis": "at 38° to its shortest bond (to Te)", "isotope": "209Bi", "quadrupole_coupling_size_MHz": 34.7, "highest_NQR_line_MHz": 5.31}, "Sn": {"Vzz_1e21_V_per_m2": 0.25, "asymmetry": 0.0}, "Te1": {"Vzz_1e21_V_per_m2": 0.136, "asymmetry": 0.0}, "Te2": {"Vzz_1e21_V_per_m2": 16.8, "asymmetry": 0.12}}}, "structure": {"cell": {"a": 8.845, "c": 25.201}, "sites": [["K", "9d", 0.5, 0, 0.5], ["Bi", "9e", 0.5, 0, 0], ["Sn", "3a", 0, 0, 0], ["Te", "6c", 0, 0, 0.2614], ["Te", "18h", 0.1585, 0.8415, 0.0688]], "relaxed_in": "r²SCAN+rVV10", "starting_structure": "a calculated one from the Alexandria database"}, "ground_state": {"method": "r²SCAN+rVV10", "program": "dft", "energy_above_hull_meV_per_atom": 39, "magnetic_order": "none"}, "notes_on_the_results": {"notes": ["By Löwdin's projections, Bi's p orbital along the axis of Vzz holds 0.83 electrons, and the two across it 0.84 each on average. These counts move charge from anions to cations, so they compare only between sites with like neighbours, and to about 0.03 electron. In our tests an imbalance of under 0.2 electron followed the gradient poorly.", "Where the asymmetry is near 1, Vzz's sign and axis say little."]}, "run_times": {"this_property": ["r²SCAN+rVV10 single point with electric field gradients (15 atoms, 108 k-points, 800 eV cutoff): 35 s on 16 vCPUs (Intel Xeon).", "r²SCAN+rVV10 single point (15 atoms, 108 k-points): 26 s on 16 vCPUs (Intel Xeon).", "Together these used 16 vCPU-minutes."]}}